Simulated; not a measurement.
{"formula": "Ca2WO5", "space_group": "C2", "property": "spontaneous polarisation and its reversal", "method": {"name": "r²SCAN, by the Berry phase along a path from a relaxed non-polar structure, at 0 K", "program": "The DFT code, with our own scripts for that structure, the path, the branch and the barrier", "known_error": "In our tests on 22 ferroelectric phases, the polarisation at 0 K was typically 28% from the one measured at finite temperature and usually too high, by half or more in all five with barriers under 5 meV per atom. At worst it was 6.6 times the measured one in SrBi₂Ta₂O₉ and 3.5 times in Sn₂P₂S₆, or 1.9 and 2.3 times other published values, which we took up only after seeing those misses. No measurement tests the barrier or the field."}, "notes": ["The polarisation is the change from the reference, a non-polar structure halfway to the reversed crystal, on the one branch that the Berry phase follows over 5 points of a path from there to the crystal, which are interpolated and not relaxed. It is the charge that this route carries, and one that moves other atoms, or turns whole molecules, can give another size or the opposite sign.", "The reference was relaxed with its symmetry held, and is given with its own axes, origin and order of sites.", "The shifts of the crystal's sites run from the reference to the crystal, and are measured from the mean of the O atoms.", "The reference is the top of the path. Another route could be easier.", "The ideal field comes from the path's steepest slope of the energy against the polarisation, with the whole crystal turning over at once. Real crystals switch at far lower fields, by moving the walls between domains, if they don't break down first.", "Of four far references that were found, DFT was given only the nearest two.", "References were sought only in the crystal's primitive cell. An antipolar order that needs a larger cell wasn't tried, and could lie far lower, even below the crystal.", "The values leave out spin–orbit coupling.", "The remaining notes are on the crystal's structure and ground state.", "In a wide-gap oxide of Ti, V, Nb, Ta, Mo or W, the gap in r²SCAN is typically 0 to 15% below the measured edge of absorption, by our tests."], "caution": "Some of these results are doubtful; see the notes after them.", "structure": {"cell": {"a": 10.57, "b": 4.236, "c": 6.498, "beta": 124.25}, "sites": [["Ca", "4c", 0.1922, 0, 0.7394], ["W", "2a", 0, 0.0603, 0], ["O", "2a", 0, 0.4826, 0], ["O", "4c", 0.0452, 0.9809, 0.3191], ["O", "4c", 0.2107, -0.0008, 0.125]], "relaxed_in": "r²SCAN", "starting_structure": "a calculated one from the Alexandria database"}, "values": {"spontaneous_polarisation_μC_per_cm2": 33.4, "switching_barrier_upper_bound_meV_per_atom": 29.2, "polar_well_depth_upper_bound_meV_per_atom": 29.2, "ideal_switching_field_upper_bound_MV_per_cm": 15.0, "its_components_along_the_axes_μC_per_cm2": {"b": 33.4}, "quanta_between_branches_μC_per_cm2": {"b": 56.4}, "shifts_along_the_polarisation_Å": {"Ca": 0.05, "W": 0.3, "O1": -0.03, "O2": -0.03, "O3": 0.04}, "reference_band_gap_eV": 2.71, "reference_energy_above_the_crystal_meV_per_atom": 29.2, "reference_structure": {"space_group": "C2/m", "cell": {"a": 10.828, "b": 3.966, "c": 6.586, "beta": 123.59}, "sites": [["Ca", "4i", 0.1854, 0, 0.7334], ["W", "2a", 0, 0, 0], ["O", "2b", 0, 0.5, 0], ["O", "4i", 0.0455, 0, 0.321], ["O", "4i", 0.2056, 0, 0.1168]]}}, "ground_state": {"method": "r²SCAN", "program": "dft", "energy_above_hull_meV_per_atom": 71, "magnetic_order": "none"}, "notes_on_the_results": {"notes": ["The path has a gap at every point that was calculated.", "The search went on to far references, which take a large shear, or a shift of over 1.2 Å for some atom or 0.56 Å as a root mean square, but any that DFT was given couldn't be relaxed, or changed too far as it relaxed.", "The remaining notes are on the crystal's structure and ground state.", "Another structure of this formula, one from the Materials Project in space group P2_1/c, lies 29 meV per atom below the crystal."]}, "run_times": {"this_property": ["r²SCAN relaxation, 7 runs (8 atoms): from 9 s (72 k-points, 2 steps) to 93 s (81 k-points, 32 steps) on 4 vCPUs (AMD EPYC), summing to 4.8 min.", "r²SCAN relaxation, 2 runs (8 atoms, 160 k-points, cell with vacuum, 2 steps): 11 s each on 16 vCPUs.", "r²SCAN single point (8 atoms, 320 k-points): 13 s on 4 vCPUs (AMD EPYC).", "r²SCAN single point with band energies, 2 runs (8 atoms, 72 k-points): 9 s (bands at 40 k-points) and 19 s (bands at 157 k-points) on 4 vCPUs (AMD EPYC).", "r²SCAN single point with Berry-phase polarisation, 5 runs (8 atoms, 7×7×7 k-mesh): 27 to 39 s each on 4 vCPUs (AMD EPYC), summing to 3.0 min.", "The learned potential PET-OMat, screening of polarisation-switching paths (8 atoms, 4 paths): 17 s on 4 vCPUs (AMD EPYC).", "Together these used 41 vCPU-minutes."]}}